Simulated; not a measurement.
{"formula": "W7MoSe16", "space_group": "P-6m2", "property": "refractive index and optical absorption", "method": {"name": "r²SCAN+rVV10 by independent particles, moved to HSE06's gap, without excitons, local fields, phonons or spin–orbit coupling", "program": "dft", "known_error": "In our tests on 54 crystals with direct gaps over 1.2 eV, it missed the refractive index measured below the gap by 3% on average, while Abbe numbers were about a quarter too high, and absorption near the edge was often only half the measured."}, "notes": ["Local fields would lower the index and the absorption most for light polarised perpendicular to its layers. In our tests on four layered semiconductors, that index less the one within the layers was 0.2 to 0.6 too high, so a large birefringence may be half the real one, and a small one many times too small or of the wrong sign. If p, d or f levels of W form a band edge, spin–orbit coupling mixes them, which can brighten a weak or forbidden transition, though not one that parity forbids, and can shrink the spread between polarisations.", "The onsets share the error of HSE06's gap. In our tests on 150 semiconductors to which it gave 1 to 4 eV, HSE06 missed the measured gap by 0.3 eV on average, and was up to about 1 eV too narrow in ionic ones."], "caution": "Some of these results are doubtful; see the notes after them.", "structure": {"cell": {"a": 6.602, "c": 13.143}, "sites": [["W", "1a", 0, 0, 0], ["W", "3j", 0.5, 0.5, 0], ["W", "3k", 0.8327, 0.1673, 0.5], ["Mo", "1d", "1/3", "2/3", 0.5], ["Se", "2g", 0, 0, 0.3737], ["Se", "2h", "1/3", "2/3", 0.1267], ["Se", "6n", 0.5001, 0.4999, 0.3734], ["Se", "6n", 0.8333, 0.1667, 0.1267]], "relaxed_in": "r²SCAN+rVV10", "starting_structure": "an ordered model of a disordered alloy, made by putting other elements into a structure from the Materials Project or the Crystallography Open Database and relaxing it with the learned potential PET-OMat"}, "values": {"refractive_index_at_long_wavelengths": 3.45, "electronic_permittivity": 11.9, "refractive_index_at_589_nm": 4.29, "refractive_index_at_589_nm_by_polarisation": {"across c": 4.74, "along c": 3.25}, "birefringence_at_long_wavelengths": 0.672, "birefringence_at_589_nm": 1.492, "abbe_number": null, "onset_of_direct_absorption_at_1_per_μm_eV": 1.93, "onset_above_band_gap_eV": 0.45, "onset_of_direct_absorption_at_10_per_μm_eV": 2.12, "direct_absorption_at_589_nm_per_μm": 9.4, "efficiency_of_an_ideal_solar_cell_0.5_μm_thick_by_direct_absorption_percent": 18.2}, "ground_state": {"method": "r²SCAN+rVV10", "program": "dft", "energy_above_hull_meV_per_atom": 0, "magnetic_order": "none"}, "notes_on_the_results": {"notes": ["Every transition is moved up by 0.35 eV, which makes the least direct gap 1.69 eV, as in HSE06. The band gap in HSE06 is 1.48 eV, and without phonons nothing is absorbed between the two.", "The transition across r²SCAN+rVV10's least direct gap, at K, is weak: its Kane energy 2|p|²/m is 0.07 eV, as a mean over polarisations (0.10 across c and 0.00 along c). That is summed over the 2 transitions within about 0.03 eV of the lowest. The first transition at that point whose mean Kane energy is 1 eV or more lies 0.26 eV higher.", "Some polarisation reaches 1 per μm at 1.91 eV, and at 2.67 eV all of them do, a spread of 0.76 eV. By axis, it is first reached at 1.91 eV across c and 2.67 eV along c.", "Up to 9 eV, the mean ε₂, smoothed, has peaks of 16 at 3.4 eV, 15 at 4.8 eV and 14 at 6.1 eV.", "Light of 589 nm lies above the direct gap, so the index there is the real part of a complex one, which we haven't tested and which can change fast with the wavelength. The mean index rises by 0.3248 from 656 to 486 nm, for an Abbe number of 10.1, which doesn't count, since the crystal absorbs at or near those wavelengths.", "Sunlight (AM1.5G) offers 29.9 mA/cm² above the band gap of 1.48 eV, of which a film 500 nm thick on a mirror, with no reflection at its front, absorbs 17.0 by direct transitions. With only the radiative loss of a perfect absorber with that gap, a film's efficiency would be 18.2%.", "Spin–orbit coupling, which is left out, narrows the band gap by 0.09 eV, and may move the onsets by as much.", "The remaining notes are on the crystal's structure and ground state.", "At its size, the gap in r²SCAN+rVV10 is typically 20 to 40% too narrow, by our tests, and can be under half the real one."]}, "run_times": {"this_property": ["HSE06 single point with band energies (24 atoms, 32 k-points, bands at 4 k-points): 67 s on 32 vCPUs (AMD EPYC).", "r²SCAN+rVV10 single point with independent-particle optics, 2 runs (24 atoms, 75 k-points): 1.7 min (1 k-point for the optics, 74 empty bands) and 39 min (135 empty bands) on 4 vCPUs (AMD EPYC).", "Together these used 3.3 vCPU-hours."]}}